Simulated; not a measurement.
{"formula": "LaCuTe2", "space_group": "P-42_1m", "property": "relaxed structure and formation energy", "method": {"name": "r²SCAN+rVV10", "program": "dft"}, "notes": ["The values with spin–orbit coupling rest on a further run, with no atom moved. All the others leave it out.", "The hull is built from a list of measured and predicted phases of these elements, in the same method. Most of those were relaxed by a learned potential and then loosely by DFT, which in a few left the potential's cell as it was.", "In our tests the cohesive energies of 22 transition metals missed by 0.4 eV per atom on average, and a compound carries its elements' errors in proportion.", "The formation energy is relative to double hcp La, fcc Cu and trigonal Te.", "r²SCAN+rVV10 puts Cu's and Ag's filled d levels too high, so such a compound's gap is typically 0.6 to 1.1 eV too narrow, and can close."], "caution": "Some of these results are doubtful; see the notes after them.", "structure": {"cell": {"a": 7.096, "c": 5.071}, "sites": [["Cu", "2a", 0, 0, 0], ["La", "2c", 0, 0.5, 0.2974], ["Te", "4e", 0.197, 0.697, 0.7968]], "relaxed_in": "r²SCAN+rVV10", "before_relaxation": {"source": "a guess, made by putting other elements into a structure that a learned potential had relaxed, and scaling its cell", "space_group": "P-42_1m", "cell": {"a": 7.286, "c": 4.775}, "sites": [["Cu", "2a", 0, 0, 0], ["La", "2c", 0, 0.5, 0.207], ["Te", "4e", 0.2019, 0.7019, 0.7201]]}}, "values": {"formation_energy_eV_per_atom": -1.001, "energy_above_hull_meV_per_atom": 231, "cohesive_energy_eV_per_atom": 4.34, "band_gap_eV": 1.18, "gap_is_direct": false, "least_direct_gap_eV": 1.22, "density_g_per_cm3": 5.95, "volume_Å3_per_atom": 31.92, "magnetic_order": "none", "formation_energy_with_spin_orbit_eV_per_atom": -0.994, "band_gap_with_spin_orbit_eV": 1.14, "least_direct_gap_with_spin_orbit_eV": 1.18, "dimensions_of_bonding": 3, "is_polar": false, "nearest_neighbours_Å": {"Cu–Te": 2.76, "La–Te": 3.08}, "neighbours": {"Cu": "4 Te at 2.76 Å [CuTe₄, with angles of 98 and 136°]", "La": "6 Te (2 at 3.08, 2 at 3.21 and 2 at 3.22 Å) [LaTe₆ octahedron, angles 76 to 104°]", "Te": "2 Cu at 2.76 Å (130° apart) and 3 La (1 at 3.08, 1 at 3.21 and 1 at 3.22 Å)"}, "shortest_distances_of_other_pairs_Å": {"Cu–La": 3.86}, "lowest_mixture_of_other_formulas": [{"formula": "LaTe2", "space_group": "P4bm", "share_of_atoms": 0.75, "formation_energy_eV_per_atom": -1.642, "structure_is_from": "the Materials Project"}, {"formula": "Cu", "share_of_atoms": 0.25}], "energy_above_that_mixture_meV_per_atom": 231}, "notes_on_the_results": {"notes": ["DFT reaches this structure both by itself and after a learned potential has taken the relaxation's first steps. No distortion of lower symmetry was looked for, except any that an order of spins or orbitals brings, so the crystal may be unstable against one.", "The crystal's relaxation moved far from the starting structure.", "Through its 4 Te, Cu shares edges with 4 La, and corners with 4 Cu (Cu–Te–Cu 130°) and 4 La. Through its 6 Te, La shares edges with 4 Cu and 2 La, and corners with 4 Cu and 8 La (La–Te–La 119 to 137°).", "Another structure of this formula, one built by analogy with a form of LaCuSe₂, in space group P2_1/c, lies 185 meV per atom below the crystal. That structure has a formation energy of −1.186 eV per atom and 27.8 Å³ per atom, and is listed with 16 atoms in its primitive cell. On its own mesh of k-points, that structure's gap is 0.9 eV in r²SCAN+rVV10 (a full calculation, which looks between those k-points, may find it up to 1 eV narrower, or closed).", "No moments survive from a start with parallel spins.", "The band gap is indirect, from A to Γ. The least direct gap lies at Γ."], "on_the_method": {"known_error": "On compounds with a large volume per atom in our tests, it missed measured formation enthalpies by 0.06 eV per atom and volumes by 1.7% on average. Its competing phases and elements may have used any of our builds. Put on one zero, their energies agreed within 0.13 meV per atom in nine of ten, but about one magnetic run in fifty ended in another state."}}, "run_times": {"relaxation_and_ground_state": ["The learned potential PET-MAD, first guess at the structure, which DFT may not use (8 atoms): 34 s on 4 vCPUs (AMD EPYC).", "r²SCAN+rVV10 single point, 4 runs (8 atoms): from 8 s (24 k-points) to 17 s (48 k-points, spin-polarised) on 4 vCPUs (AMD EPYC), summing to 57 s.", "r²SCAN+rVV10 relaxation, 2 runs (8 atoms, 48 k-points, 5 steps): 19 to 20 s each on 4 vCPUs (AMD EPYC).", "r²SCAN+rVV10 single point with band energies, 2 runs (8 atoms, 48 k-points): 14 s (bands at 15 k-points) and 22 s (bands at 48 k-points) on 4 vCPUs (AMD EPYC).", "r²SCAN+rVV10+SOC single point with band energies (8 atoms, 24 k-points, bands at 9 k-points): 11 s on 16 vCPUs (AMD EPYC).", "r²SCAN+rVV10+SOC single point with band energies (8 atoms, 24 k-points, with a search for the band edges over many further k-points): 37 s on 4 vCPUs (Intel Xeon).", "Together these used 16 vCPU-minutes."]}}